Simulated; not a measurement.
{"formula": "Ca3Fe2Hf2SiO12", "space_group": "I4_1/acd", "property": "effective masses", "method": {"name": "r²SCAN+U without spin–orbit coupling or phonons, as the bare bands' conductivity masses, averaged over each edge's carriers at 300 K", "program": "The DFT code and BoltzTraP2 26.3.1"}, "notes": ["A carrier's mass is the harmonic mean over directions.", "The distance to the next band is the least at one k-point, among the states within 0.1 eV of the edge.", "The moments are held in their order, which a real crystal may have lost at 300 K. Another order, even of nearly the same energy, can halve or double a heavy mass.", "Values are capped at 50 mₑ. A heavier mass is only rough, and the interpolation's noise can make it far too light.", "These masses can depend strongly on the U, and with the same U two codes differed by a quarter in one of our tests. Real carriers in such a crystal may hop as small polarons, which are left out.", "Coordinates of k are in the reciprocal axes of the conventional cell.", "The remaining notes are on the crystal's structure and ground state.", "In our tests on oxides, the gap in r²SCAN with a U missed measured ones by 0.5 eV on average, and was about as often too wide as too narrow.", "r²SCAN+U can choose the wrong magnetic order, or give one to a crystal that really has none."], "caution": "Some of these results are doubtful; see the notes after them.", "values": {"electron_mass_mₑ": 46, "electron_masses_by_direction_mₑ": {"in the ab plane": "over 50", "along c": 18}, "electron_density_of_states_mass_mₑ": 15, "effective_density_of_conduction_states_at_300_K_per_cm3": 1.5e+21, "conduction_bottom_at": "Γ", "distance_to_the_next_conduction_band_of_its_spin_eV": 0.0, "hole_mass_mₑ": 29, "hole_masses_by_direction_mₑ": {"in the ab plane": "over 50", "along c": 14}, "hole_density_of_states_mass_mₑ": 14, "effective_density_of_valence_states_at_300_K_per_cm3": 1.3e+21, "valence_top_at": "zone-boundary point k = (0.5, 0, 0.5)", "distance_to_the_next_valence_band_of_its_spin_eV": 0.0}, "structure": {"origin_choice": 2, "cell": {"a": 12.67, "c": 12.439}, "sites": [["Ca", "8b", 0, 0.25, 0.125], ["Ca", "16e", 0.1244, 0, 0.25], ["Fe", "16e", 0.3742, 0, 0.25], ["Hf", "16c", 0, 0, 0], ["Si", "8a", 0, 0.25, 0.375], ["O", "32g", 0.0279, 0.0584, 0.6523], ["O", "32g", 0.0423, 0.1563, 0.9553], ["O", "32g", 0.1514, 0.0256, 0.4479]], "relaxed_in": "r²SCAN+U (U = 2.5 eV on Fe)", "starting_structure": "a calculated one from the Materials Project"}, "ground_state": {"method": "r²SCAN+U", "program": "dft", "energy_above_hull_meV_per_atom": 0, "magnetic_order": "antiferromagnetic"}, "notes_on_the_results": {"notes": ["Electrons, whose edge lies at Γ: 240 mₑ in the ab plane and 17.7 along c, with a harmonic mean of 46.3. Their density-of-states mass, with all bands and valleys, is 15.4 mₑ. At the edge's own wavevector, the next band of its spin lies 0.09 eV higher. Among the states within 0.1 eV of the edge, that vertical distance falls to zero.", "The valence band comes within 0.02 eV of its top at Γ too.", "Holes, whose edge lies at the zone-boundary point k = (0.5, 0, 0.5): 62 mₑ in the ab plane and 14.3 along c, with a harmonic mean of 29.4. Their band comes within 0.02 eV of that edge at Γ, where the gap counts as direct. Their density-of-states mass, with all bands and valleys, is 14.2 mₑ. At the edge's own wavevector, the next band of its spin lies 0.06 eV lower. Among the states within 0.1 eV of the edge, that vertical distance falls to zero."], "on_the_method": {"known_error": "We have no test on magnets or on bands as narrow as its electrons' and holes', whose masses depend strongly on the functional and the U, and whose real carriers often hop as small polarons."}}, "run_times": {"this_property": ["r²SCAN+U single point with band energies, 10 runs (80 atoms, 45 k-points, spin-polarised): from 4.7 min (bands at 13 k-points) to 26 min (bands at 104 k-points) on 16 vCPUs, summing to 2.3 h.", "BoltzTraP2, band interpolation and Boltzmann transport (80 atoms, 48 bands, 241 irreducible k-points): 6 s on 4 vCPUs (AMD EPYC).", "Together these used 37 vCPU-hours."]}}